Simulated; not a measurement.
{"fragment": "Ti(CH3)(NH3)Cl3", "formula": "TiCH6NCl3", "face": "TiN(100)", "about": "Part of a network of reactions for the thermal atomic layer deposition of TiN on itself. The slab was cut from the crystal at rev-vdW-DF2's lattice (a = 4.230 Å), and is 6.4 Å thick, with its lowest 50% of atoms held and N and Ti outermost. In rev-vdW-DF2 it had the lowest surface energy of 6 endings with the film's own formula, of 6 low-index faces that aren't polar, each in its smallest cell. In rev-vdW-DF2's tests of this slab with Cl, CO and an adatom, a finer k-mesh than the energies' moved an energy of adsorption by up to 0.03 eV (1.4%), a wider cell (where the site was the same) by 0.010 eV (0.5%), and more held layers by 0.12 eV (6.2%), where the percentages are of those energies' mean size. Its low work function can bring the program's warning of density in the vacuum, but 7.5 Å more vacuum moved the energies of NH₃, NH₂ and Br by under 0.001 eV (0.1% of their binding). Vibrations are taken on a rigid slab, so by the reduced mass the stretch of a bond to one of its N, other than H's, can be a quarter or more too low.", "method": "Plane-wave PAW DFT. rev-vdW-DF2 made the structures and vibrations, from starts that learned potentials proposed, and r²SCAN+rVV10, optB88-vdW and RPBE are single points on those structures. optB88-vdW is close kin to rev-vdW-DF2, so their agreement shows little, and RPBE has no dispersion, so it binds large fragments too weakly. A star marks what is adsorbed. Each fragment is alone in its cell on a clean face, where a film that grows is crowded and rough. Energies are electronic, with no zero-point energy unless they say so. The slab is Ti48N48, with its lowest 48 atoms held, in a cell of 1.07 nm² by 25 Å, with a dipole correction. Its k-mesh is 2×2 shifted for structures and 3×3 for energies, which are extrapolated from a Gaussian smearing of 0.2 eV. Each energy had a search for lower electronic states. rev-vdW-DF2's also tested for a magnet, and the other methods have spin only where it found one. Free molecules and solids were relaxed in rev-vdW-DF2 too, in cells and meshes of their own, and each method has one cutoff for them and the slab. Atoms count as bonded within 1.22 times the sum of their covalent radii plus 0.1 Å, and hollows of different stacking aren't told apart. Wavenumbers are with the slab held still, so by the reduced mass the stretch of a bond to one of its atoms is too low, by up to about half where that atom is much the lighter.", "search": "The learned potential PET-MAD relaxed 112 starts, which were made by docking it at random sites. It then tried 96 changes to the lowest. Another learned potential relaxed 144 more starts. DFT relaxed 2 of the proposed structures.", "known_errors": ["Against 9 binding energies of H, O and small molecules on Ru, Rh and Ir, derived from measurements, the mean absolute error was 0.33 eV (29% of the mean size) in rev-vdW-DF2, 0.49 (43%) in r²SCAN+rVV10, 0.33 (29%) in optB88-vdW and 0.29 (25%) in RPBE. In rev-vdW-DF2, all of them were too strong. RPBE's error is mostly that of NH₃ and two alkanes, which it binds too weakly or not at all. In rev-vdW-DF2, 7 differences between them of over 0.2 eV (0.61 on average) were 25% off, and 100% had the right sign. So rev-vdW-DF2 missed our pass mark (0.2 eV and 25%, with differences under 50% off and 85% right in sign). Trends between faces are barely tested. No measured case had a halogen, a precursor or a large ligand, or was on Mo or a compound.", "In all 26 whole reactions that were checked against tabulated enthalpies (of metal halides, carbonyls and RuO₄), all four methods put the way from the gaseous precursor to the film too far uphill, by a mean 1.6 to 1.9 eV a molecule (47% to 57% of the mean size). Their spread doesn't show this error, and how it's shared among the steps is unknown.", "A random 75 early fragments were searched again, about three times as hard and from another seed. In rev-vdW-DF2 that found a state over 0.1 eV lower (3% of a mean formation energy) in 6 of them, by at most 0.8 eV. The larger ones among them had had about 50 to 65 starts on PET-MAD, where later ones have 112."], "first_starts_that_became_something_else_on_PET-MAD": {"Ti(CH3)Cl3* + NH3*": 18, "Ti(CH3)(NH3)Cl2* + Cl*": 2, "Ti(NH3)Cl3* + CH3*": 1}, "formation_energy_eV": {"reaction": "Ti(solid) + CH4(g) + 3 HCl(g) + NH3(g) → Ti(CH3)(NH3)Cl3* + 2 H2(g)", "rev-vdW-DF2": -7.23, "r²SCAN+rVV10": -8.04, "optB88-vdW": -7.65, "RPBE": -4.89, "range": "3.15 eV, 45% of their mean size (0.81 eV without RPBE)", "signs": "agree"}, "in_rev-vdW-DF2": {"bonded": "Ti to 1 N and 4 Ti; C to 1 Ti; H to 1 Ti; Cl to 1 Ti (×3)", "bonds_to_the_slab_Å": {"Ti1–N(s)": [2.02], "Ti1–Ti(s)": [2.97, 3.04, 3.04, 3.06], "C2–Ti(s)": [2.43], "H3–Ti(s)": [2.13], "Cl6–Ti(s)": [2.49], "Cl7–Ti(s)": [2.5], "Cl8–Ti(s)": [2.49]}, "own_bonds_Å": {"Ti1–C2": 2.22, "Ti1–Cl6": 2.42, "Ti1–Cl7": 2.48, "Ti1–Cl8": 2.43, "Ti1–N9": 2.31}, "bader_charge_e": -0.8, "bader_charges_e": {"Ti1": 1.74, "C2": -0.54, "Cl6": -0.68, "Cl7": -0.69, "Cl8": -0.68, "N9": -1.04}, "work_function_eV": {"clean": 3.17, "with_it": 3.15}, "d_band_centre_of_the_bonded_atoms_when_clean_eV": 0.79, "largest_move_of_a_slab_atom_Å": 0.19, "wavenumbers_cm-1": "54 79 86 90 129 139 156 172 198 202 207 217 232 233 247 258 298 303 364 422 550 554 571 581 1146 1190 1371 1410 1595 1603 2842 2936 2995 3348 3466 3470", "poses_and_their_eV_above_it_on_the_structures_mesh": [["Ti to 1 N and 4 Ti; C to 1 Ti; H to 1 Ti; Cl to 1 Ti (×3)", 0.0], ["Ti to 1 N and 4 Ti; Cl to 1 Ti (×3); N to 1 Ti", 0.82]], "structure_Å": "Ti1 0.00 0.00 2.10; C2 -2.15 -0.44 2.44; H3 -3.10 -0.57 1.87; H4 -2.38 0.41 3.11; H5 -2.07 -1.36 3.04; Cl6 0.52 -2.34 2.46; Cl7 2.40 0.49 2.48; Cl8 -0.43 2.36 2.46; N9 0.05 -0.02 4.41; H10 0.13 0.94 4.77; H11 0.87 -0.54 4.72; H12 -0.78 -0.45 4.83; Ti(s) -2.07 -0.41 0.01; Ti(s) 0.47 -2.12 -0.02; Ti(s) -0.38 2.15 -0.02; Ti(s) 2.17 0.44 -0.01; N(s) 0.05 0.01 0.09"}, "run_times": ["a search for a fragment's poses with the learned potential PET-MAD (108 atoms): 1,045 s on 16 vCPUs (Intel Xeon).", "relaxations with a learned potential, and not DFT (108 atoms): 36 s on one shared H100.", "rev-vdW-DF2 relaxation of a slab, 3 runs (96 to 108 atoms): 72 to 433 s each on 16 vCPUs (AMD EPYC, Intel Xeon).", "rev-vdW-DF2 single point on a slab, with a search for lower electronic states, 3 runs (96 to 108 atoms): 53 to 339 s each on 16 vCPUs (AMD EPYC, Intel Xeon).", "r²SCAN+rVV10 single point on a slab, with a search for lower electronic states, 2 runs (96 to 108 atoms): 141 to 239 s each on 16 vCPUs (AMD EPYC, Intel Xeon).", "optB88-vdW single point on a slab, with a search for lower electronic states, 2 runs (96 to 108 atoms): 53 to 84 s each on 16 vCPUs (AMD EPYC, Intel Xeon).", "RPBE single point on a slab, with a search for lower electronic states, 2 runs (96 to 108 atoms): 125 to 165 s each on 16 vCPUs (Intel Xeon).", "rev-vdW-DF2 force constants of an adsorbate by finite differences in the DFT code, 2 runs (108 atoms): 653 to 783 s each on 16 vCPUs (AMD EPYC)."]}